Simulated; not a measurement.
{"formula": "Cd2(SO4)(OH)2", "space_group": "P2_1/c", "property": "relaxed structure and formation energy", "method": {"name": "r²SCAN", "program": "dft", "known_error": "On oxides and halides in our tests, it missed measured formation enthalpies by 0.07 eV per atom and volumes by 1% on average. Its competing phases and elements may have used any of our builds. Put on one zero, their energies agreed within 0.13 meV per atom in nine of ten, but about one magnetic run in fifty ended in another state."}, "notes": ["A learned potential took the relaxation's first steps, and DFT finished it. No distortion of lower symmetry was looked for, except any that an order of spins or orbitals brings, so the crystal may be unstable against one.", "The hull is built from a list of measured and predicted phases of these elements, in the same method. Most of those were relaxed by a learned potential and then loosely by DFT, which in a few left the potential's cell as it was.", "A label such as Cd1 counts that element's sites, in the structure's order.", "The formation energy is relative to hcp Cd, H₂ molecules, orthorhombic S₈ and O₂ molecules.", "The gap in r²SCAN is typically 20 to 30% too narrow, by our tests."], "values": {"formation_energy_eV_per_atom": -1.397, "energy_above_hull_meV_per_atom": 0, "cohesive_energy_eV_per_atom": 3.83, "band_gap_eV": 3.49, "gap_is_direct": false, "least_direct_gap_eV": 3.65, "density_g_per_cm3": 4.52, "volume_Å3_per_atom": 11.86, "magnetic_order": "none", "dimensions_of_bonding": 3, "is_polar": false, "nearest_neighbours_Å": {"H–O": 0.97, "S–O": 1.47, "Cd–O": 2.21}, "neighbours": {"Cd1 and Cd2": "6 O at 2.21 to 2.45 Å", "H1 and H2": "1 O at 0.97 Å, facing 1 O at 1.86 to 1.88 Å (O–H···O 151 to 157°)", "S": "4 O (1 at 1.47, 1 at 1.48 and 2 at 1.49 Å)", "O1 and O5": "1 H at 0.97 Å and 3 Cd at 2.21 to 2.28 Å", "O2 and O3": "1 S at 1.47 to 1.48 Å and 1 Cd at 2.34 to 2.35 Å (S–O–Cd 129 to 138°)", "O4 and O6": "1 S at 1.49 Å and 2 Cd at 2.36 to 2.45 Å"}, "shortest_distances_of_other_pairs_Å": {"Cd–Cd": 3.38}, "lowest_mixture_of_other_formulas": [{"formula": "CdSO4·H2O", "space_group": "P2_1/c", "share_of_atoms": 0.545, "formation_energy_eV_per_atom": -1.388, "structure_is_from": "the Materials Project"}, {"formula": "Cd3O2(SO4)", "space_group": "P-1", "share_of_atoms": 0.303, "formation_energy_eV_per_atom": -1.424, "structure_is_from": "OQMD"}, {"formula": "Cd(OH)2", "space_group": "Cm", "share_of_atoms": 0.151, "formation_energy_eV_per_atom": -1.159, "structure_is_from": "the Materials Project"}], "energy_above_that_mixture_meV_per_atom": -32}, "measured": ["Measured on Cd2(OH)2SO4 (β, C2/c): density 4.56 g/cm³."], "structure": {"cell": {"a": 6.958, "b": 7.56, "c": 11.439, "beta": 119.86}, "sites": [["Cd", "4e", 0.1553, 0.0353, 0.1676], ["Cd", "4e", 0.3273, 0.1663, 0.5026], ["H", "4e", 0.0775, 0.7146, 0.0457], ["H", "4e", 0.2348, 0.6746, 0.867], ["S", "4e", 0.3097, 0.0082, 0.7819], ["O", "4e", 0.0281, 0.1899, 0.9753], ["O", "4e", 0.1573, 0.5914, 0.312], ["O", "4e", 0.2462, 0.5154, 0.1389], ["O", "4e", 0.3029, 0.2002, 0.8088], ["O", "4e", 0.3199, 0.5687, 0.8756], ["O", "4e", 0.4608, 0.0587, 0.13]], "relaxed_in": "r²SCAN", "before_relaxation": {"source": "a calculated one from the Materials Project", "space_group": "P2_1/c", "cell": {"a": 6.95, "b": 7.519, "c": 11.417, "beta": 119.82}, "sites": [["Cd", "4e", 0.1541, 0.0366, 0.1674], ["Cd", "4e", 0.3273, 0.1651, 0.5031], ["H", "4e", 0.0785, 0.7119, 0.048], ["H", "4e", 0.2358, 0.6776, 0.8659], ["S", "4e", 0.3094, 0.0064, 0.782], ["O", "4e", 0.0274, 0.1912, 0.9746], ["O", "4e", 0.1603, 0.594, 0.3141], ["O", "4e", 0.243, 0.5173, 0.139], ["O", "4e", 0.3021, 0.1983, 0.8089], ["O", "4e", 0.3192, 0.5692, 0.8752], ["O", "4e", 0.4616, 0.0599, 0.1316]]}}, "notes_on_the_results": {"notes": ["Through its 6 O, each Cd shares edges with 3 Cd, and corners with 2 Cd (Cd–O–Cd 127 to 128°) and 3 S. Through its 4 O, S shares corners with 6 Cd.", "Another structure of this formula, one from the Materials Project in space group C2/c, is level with the crystal, and has nearly the same volume.", "The relaxed crystal is itself among the listed phases, one from the Materials Project, and the Materials Project or the COD lists a sample in its space group.", "No moments survive from a start with parallel spins.", "The band gap is indirect, from a point near k = (0.5, 0.12, 0) to Γ. The least direct gap lies at Γ. Here k is in the reciprocal axes of the conventional cell."]}, "run_times": {"relaxation_and_ground_state": ["The learned potential PET-MAD, first guess at the structure, which DFT may not use (44 atoms): 18 s on 4 vCPUs (Intel Xeon).", "r²SCAN single point, 2 runs (44 atoms): 16 s (24 k-points, spin-polarised) and 19 s (80 k-points) on 16 vCPUs (AMD EPYC).", "r²SCAN relaxation (44 atoms, 24 k-points, 7 steps): 23 s on 16 vCPUs (AMD EPYC).", "r²SCAN single point with band energies, 2 runs (44 atoms, 24 k-points): 15 s (bands at 19 k-points) and 25 s (bands at 52 k-points) on 16 vCPUs.", "Together these used 27 vCPU-minutes."]}}